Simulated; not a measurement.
{"property": "energy of a planar fault in a random alloy", "host": "Ag", "host_structure": "fcc", "alloy": "Ag(1−x)Al(x) at x = 0.083", "fault": "intrinsic stacking fault on (1 1 1)", "series": ["The intrinsic stacking fault on (1 1 1) in fcc Ag(1−x)Al(x)", "The intrinsic stacking fault on (1 1 1) in fcc Ag with a guest on a twelfth of the sites of Ag"], "definition": "The energy is the excess over the same cell before it slips, for each unit of area. It's the mean over six planes, each slipped in turn, with no atoms changing places, and so with no segregation. The alloy is taken as random, in the host's structure, and needn't be stable so.", "method": "r²SCAN, with plane waves and PAW, in a leaning periodic cell of 72 atoms with no vacuum, and one fault in its 14 Å. The cell is a special quasirandom one of our own making, with as many guests in each plane, annealed so that their pairs, and the changes in those on slipping, are near a random alloy's. Its volume and atoms were relaxed. After each slip the atoms and the cell's height relaxed again. The plane waves faded out smoothly about a cutoff of 420 eV, with Gaussian smearing of 0.2 eV, and energies are taken to zero width. It was relaxed on 3×3×2 k-points, and its energy is on 6×6×4. The DFT code's search for lower electronic states ran on each final structure, on the coarser mesh, and included magnetic ones. PBEsol and RPBE repeated every slip as single points on r²SCAN's structures, at 330 and 330 eV. The structures were scaled by 0.988 for PBEsol and 1.026 for RPBE, which brings the pure host to that functional's own volume. There is no spin–orbit coupling, and no vibration or temperature. r²SCAN took 3 such cells, from different seeds, and the energy is their mean. The other methods took the first alone, and add r²SCAN's change from that to the mean. The details below are the first's.", "known_errors": "The changes from the pure host missed their check against six measured alloys, of Cu, Ag, Ni and Ge. All fell, as measured, but five fell too far, and the median error was 91% (19 mJ/m²). In Cu that can take the energy below zero, where the measured ones stay positive. The one semiconductor was GeSi, whose measured change is within its own error. Real alloys needn't be random. Denser k-meshes moved three metallic alloys' energies by about 2 mJ/m² or less, which is up to a third of a small one. Six pure metals in this short cell were within 3 mJ/m² of their own records, which is 16% for Ag. Dilute cells from different seeds can be alike, and then understate the error. ", "fault_energy_mJ_per_m2": {"r2SCAN": 6.2, "PBEsol": 2.6, "RPBE": 5.3}, "agreement": "A method is within 3 of zero, so the sign is unsure. They span 3.6, or 77% of their mean size.", "by_cell_r2SCAN_mJ_per_m2": [6.1, 6.1, 6.3], "by_slip_mJ_per_m2": {"r2SCAN": [3.6, 8.3, 5.7, 5.4, 6.4, 7.5], "PBEsol": [0.7, -7.1, 3.5, 12.8, 2.0, 3.2], "RPBE": [3.5, 4.8, 5.7, 6.7, 5.3, 5.7]}, "standard_deviation_of_single_slips_r2SCAN_mJ_per_m2": 1.7, "at_the_fault_r2SCAN": {"on_the_coarser_mesh_mJ_per_m2": 15.4, "expansion_along_the_normal_ang": 0.02, "bonds_across_a_plane": {"Ag–Ag": {"count": 30.3, "mean_ang": 2.904}, "Ag–Al": {"count": 5.3, "mean_ang": 2.851}, "Al–Al": {"count": 0.3, "mean_ang": 2.932}}}, "before_the_slip_r2SCAN": {"a_ang": 4.089, "a_over_the_host's": 0.9961, "bonds_in_the_cell": {"Ag–Ag": {"count": 362.0, "mean_ang": 2.898}, "Ag–Al": {"count": 68.0, "mean_ang": 2.858}, "Al–Al": {"count": 2.0, "mean_ang": 2.915}}, "mean_bader_charges_e": {"Ag": -0.09, "Al": 0.98}, "cell_ang": [[8.674, -5.008, 0.0], [0.0, 10.016, 0.0], [0.0, 0.0, 14.164]], "atoms_ang": ["Ag 1.447 0.811 1.163", "Ag 2.871 3.374 1.209", "Ag 4.319 0.844 1.160", "Ag 5.784 3.351 1.152", "Ag 7.257 0.889 1.213", "Al -0.020 8.356 1.158", "Ag 1.407 5.915 1.218", "Ag 2.880 -1.632 1.123", "Ag 4.340 5.866 1.179", "Ag 5.814 -1.657 1.206", "Ag 7.246 -4.201 1.177", "Ag 0.008 3.352 1.171", "Ag 2.871 1.669 3.541", "Ag 4.336 4.176 3.546", "Ag 5.763 1.669 3.541", "Ag 7.261 4.110 3.501", "Al -0.004 6.677 3.541", "Ag 1.411 -0.902 3.492", "Ag 2.903 6.677 3.541", "Ag 4.336 -0.838 3.536", "Ag 5.810 -3.339 3.541", "Ag 7.261 -0.771 3.581", "Ag 0.009 1.669 3.541", "Ag 1.411 4.240 3.590", "Ag 0.008 -0.014 5.911", "Ag 1.447 2.528 5.919", "Ag 2.871 -0.036 5.873", "Ag 4.319 2.495 5.922", "Ag 5.784 -0.012 5.931", "Ag 7.257 2.450 5.869", "Al -0.020 4.998 5.924", "Ag 1.407 7.439 5.864", "Ag 2.880 4.970 5.959", "Ag 4.340 -2.527 5.903", "Ag 5.814 4.996 5.876", "Ag 7.246 -2.476 5.905", "Ag 1.462 0.855 8.261", "Al 2.914 3.320 8.302", "Ag 4.327 0.852 8.268", "Ag 5.763 3.335 8.237", "Ag 7.259 0.834 8.258", "Ag 0.010 8.335 8.297", "Ag 1.430 5.823 8.260", "Ag 2.887 -1.672 8.239", "Ag 4.319 5.810 8.267", "Ag 5.768 -1.677 8.290", "Ag 7.226 -4.182 8.258", "Ag 0.027 3.338 8.239", "Ag 2.892 1.669 10.623", "Ag 4.324 4.157 10.603", "Ag 5.849 1.669 10.623", "Ag 7.242 4.148 10.624", "Al 0.008 6.677 10.623", "Ag 1.446 -0.842 10.648", "Ag 2.842 6.677 10.623", "Ag 4.324 -0.819 10.643", "Ag 5.763 -3.339 10.623", "Ag 7.242 -0.809 10.623", "Ag -0.025 1.669 10.623", "Ag 1.446 4.181 10.598", "Ag 0.027 0.001 13.007", "Ag 1.462 2.483 12.985", "Al 2.914 0.019 12.944", "Ag 4.327 2.487 12.978", "Ag 5.763 0.003 13.010", "Ag 7.259 2.505 12.988", "Ag 0.010 5.019 12.950", "Ag 1.430 7.531 12.986", "Ag 2.887 5.011 13.008", "Ag 4.319 -2.471 12.979", "Ag 5.768 5.016 12.957", "Ag 7.226 -2.495 12.988"]}, "run_times": ["r²SCAN relaxation of the perfect crystal, in the DFT code (1 atoms): 11 s on 8 vCPUs (AMD EPYC).", "r²SCAN relaxation and single point of the perfect alloy, in the DFT code, 3 runs (72 atoms): 517 to 1,137 s each on 16 vCPUs (AMD EPYC, Intel Xeon).", "r²SCAN relaxation and single point of the alloy, slipped on one plane, in the DFT code, 18 runs (72 atoms): 490 to 1,896 s each on 16 vCPUs (AMD EPYC, Intel Xeon).", "PBEsol search for the perfect crystal's volume, in the DFT code (1 atoms): 5 s on 8 vCPUs (AMD EPYC).", "PBEsol single points on r²SCAN's structures, in the DFT code, 7 runs (72 atoms): 169 to 374 s each on 16 vCPUs (AMD EPYC, Intel Xeon).", "RPBE search for the perfect crystal's volume, in the DFT code (1 atoms): 6 s on 8 vCPUs (AMD EPYC).", "RPBE single points on r²SCAN's structures, in the DFT code, 7 runs (72 atoms): 175 to 668 s each on 16 vCPUs (AMD EPYC, Intel Xeon)."]}